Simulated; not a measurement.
{"formula": "HoBi2O4I", "space_group": "P4/mmm", "property": "lattice thermal conductivity", "of": {"temperature_K": 300}, "method": {"name": "the phonons' Boltzmann equation with three-phonon, four-phonon and isotope scattering, and wave-like tunnelling between branches, on forces from r²SCAN", "program": "Our DFT code, phono3py 4.13 and FourPhonon 1.3, with our own scripts for the force constants", "known_error": "In our test of r²SCAN near 300 K on 44 crystals that are bonded in three dimensions, it lay typically 13% above single crystals' measured values and 50% above polycrystals', and one in ten was off by a factor of 2."}, "notes": ["The conductivity is a mean over directions, for the perfect lattice as it is at 0 K, whether or not that survives to this temperature.", "The force constants were fitted to the forces in 90 randomly displaced supercells, with Born charges found by perturbation theory in our DFT code with r²SCAN.", "The strongest bonds set the cubic forces' share, which says little of a loosely held atom.", "The carriers' medians are weighted by the heat that each mode carries, and that of the free path needn't be the product of the other two. These medians follow whichever modes still carry the heat, so more scattering can raise them.", "The carriers' speed along a direction is only its part that way, and the figures that name no direction are of the mean.", "Branches are counted from the lowest at each wavevector.", "The phonons' mesh has 1,125 wavevectors, and a listed mode's share of the heat is that of all its equivalent wavevectors together. The modes nearest Γ also stand for the longer waves that the mesh misses, so their shares, and those of the lowest frequencies, depend on the mesh.", "Tunnelling between branches is in the conductivity, and is left out of the shares of the heat and of the medians.", "The 4f levels of Ho, which scatter phonons and hold heat in a real crystal, are left out.", "Wavevectors q are in the reciprocal axes of the conventional cell.", "The vibrations are calculated without spin–orbit coupling, which can shift them with such heavy atoms.", "Our tests of these vibrations against measurement had no crystal with a partly filled 4f shell in the core.", "The remaining notes are on the crystal's structure and ground state.", "Ho is calculated as trivalent, with its 4f electrons held in the core, so their moment and levels are left out. Its PAW file is pslibrary's, regenerated with an added f projector that was set by agreement with VASP.", "The gap in r²SCAN is typically 20 to 30% too narrow, by our tests.", "With spin–orbit coupling a gap in r²SCAN is usually too narrow, so it needn't be nearer the real one than the gap without.", "The ground state's values with spin–orbit coupling are our DFT code's without it, plus the changes that VASP finds in r²SCAN, since our DFT code can't add it with our PAW files that hold 4f electrons in the core."], "caution": "The crystal's structure or ground state is in some doubt; see the notes after the results.", "structure": {"cell": {"a": 3.898, "c": 9.672}, "sites": [["Ho", "1a", 0, 0, 0], ["Bi", "2h", 0.5, 0.5, 0.2537], ["O", "4i", 0, 0.5, 0.1404], ["I", "1b", 0, 0, 0.5]], "relaxed_in": "r²SCAN", "starting_structure": "a measured one from the Crystallography Open Database"}, "values": {"conductivity_W_per_m_K": 5.6, "conductivity_by_axis_W_per_m_K": {"a": 7.7, "b": 7.7, "c": 1.3}, "isotopically_pure_conductivity_W_per_m_K": 5.6, "conductivity_in_100_nm_grains_W_per_m_K": 4.2, "conductivity_by_axis_within_one_100_nm_grain_W_per_m_K": {"a": 5.8, "b": 5.8, "c": 0.81}, "frequency_below_which_heat_is_carried_in_100_nm_grains_cm-1": {"50%": 73, "90%": 306}, "percent_of_heat_by_the_lowest_three_branches_in_100_nm_grains": 46, "lattice_thermal_diffusivity_mm2_per_s": 2.9, "isochoric_heat_capacity_MJ_per_m3_K": 1.95, "heat_carriers": {"median_free_path_nm": 18, "median_speed_km_per_s": 1.9, "median_lifetime_ps": 11, "percent_of_heat_capacity_that_carries_half_the_heat": 4.0}, "heat_carriers_along_the_best_direction": {"median_speed_km_per_s": 1.7, "median_lifetime_ps": 10, "percent_of_heat_capacity_that_carries_half_the_heat": 2.7}, "heat_carriers_along_the_worst_direction": {"median_speed_km_per_s": 1.5, "median_lifetime_ps": 43, "percent_of_heat_capacity_that_carries_half_the_heat": 0.14}, "frequency_below_which_heat_is_carried_cm-1": {"50%": 61, "90%": 282}, "percent_of_heat_by_frequency_cm-1": {"0 to 50": 41, "50 to 100": 39, "100 to 150": 6, "150 to 200": 1, "200 to 250": 1, "250 to 300": 4, "300 to 350": 4, "over 350": 4}, "percent_of_heat_by_branch": {"1": 13, "2": 24, "3": 19, "4": 7, "5": 6, "6": 6, "7 to 24": 25}, "modes_that_carry_the_most_heat": [{"branch": 2, "at": "q = (1/15, 0, 0)", "equivalent_wavevectors": 4, "frequency_cm-1": 17, "speed_km_per_s": 2.9, "lifetime_ps": 130, "percent_of_heat": 3.4}, {"branch": 3, "at": "q = (1/15, 0, 0)", "equivalent_wavevectors": 4, "frequency_cm-1": 25, "speed_km_per_s": 4.3, "lifetime_ps": 56, "percent_of_heat": 3.2}, {"branch": 1, "at": "q = (1/15, 0, 1/5)", "equivalent_wavevectors": 8, "frequency_cm-1": 19, "speed_km_per_s": 2.0, "lifetime_ps": 93, "percent_of_heat": 2.3}, {"branch": 2, "at": "q = (1/15, 1/15, 0)", "equivalent_wavevectors": 4, "frequency_cm-1": 18, "speed_km_per_s": 2.2, "lifetime_ps": 120, "percent_of_heat": 1.7}, {"branch": 2, "at": "q = (1/15, 0, 1/5)", "equivalent_wavevectors": 8, "frequency_cm-1": 21, "speed_km_per_s": 2.5, "lifetime_ps": 41, "percent_of_heat": 1.6}, {"branch": 3, "at": "q = (1/15, 1/15, 0)", "equivalent_wavevectors": 4, "frequency_cm-1": 38, "speed_km_per_s": 4.2, "lifetime_ps": 30, "percent_of_heat": 1.5}, {"branch": 3, "at": "q = (1/15, 0, 1/5)", "equivalent_wavevectors": 8, "frequency_cm-1": 30, "speed_km_per_s": 3.4, "lifetime_ps": 21, "percent_of_heat": 1.5}, {"branch": 2, "at": "q = (2/15, 1/15, 0)", "equivalent_wavevectors": 8, "frequency_cm-1": 31, "speed_km_per_s": 2.5, "lifetime_ps": 47, "percent_of_heat": 1.4}], "heat_capacity_weighted_anharmonic_linewidth_percent_of_frequency": 3.1, "cubic_forces_at_classical_thermal_displacements_percent_of_harmonic": 15, "four_phonon_percent_of_heat_carrying_phonons_scattering": 12, "tunnelling_percent_of_conductivity": 4}, "ground_state": {"method": "r²SCAN", "program": "our DFT code", "energy_above_hull_meV_per_atom": 0, "magnetic_order_without_4f_moments": "none"}, "notes_on_the_results": {"notes": ["The conductivity would be 18% higher without four-phonon scattering, and 1% lower in the relaxation-time approximation.", "Our own correction for the longest sound waves, which phono3py's mesh samples poorly, gives 7% of the conductivity.", "The grains' walls are taken to scatter every phonon. The conductivity in grains includes 0.22 W/(m K) of tunnelling, which was calculated again with the walls' scattering added to the modes' widths. The values by axis within one grain include tunnelling.", "Tunnelling isn't calculated again for the mean values without four-phonon scattering and with one isotope of each element, but is held at 0.22 W/(m K).", "By the fitted force constants, the lowest optical mode at Γ is 58 cm⁻¹, moving the atoms mostly perpendicular to c, with 83% of its kinetic energy on I and 13% on Bi; and the lowest mode of the waves that double the cell, at Z, is 23 cm⁻¹, moving the atoms mostly perpendicular to c, with 67% of its kinetic energy on Bi and 25% on Ho. Under 40 cm⁻¹ the fit can be off by tens of cm⁻¹, and can hide a weak instability. A mode can be low because its atoms are heavy, so these shares needn't show which atom is held most loosely.", "A separate calculation of its harmonic spectrum, by frozen waves, found no imaginary mode at its own wavevectors.", "The remaining notes are on the crystal's structure and ground state.", "The ground state's band edges weren't searched for again with spin–orbit coupling, so its gap with that may be too wide."]}, "run_times": {"this_property": ["Drawing of randomly displaced supercells: 1 s on 4 vCPUs (AMD EPYC).", "Our DFT code, r²SCAN single point, 64 runs: from 13 s (24 atoms, 12 k-points) to 31 s (40 atoms, 2×2×2 k-mesh) on 4 vCPUs (AMD EPYC), summing to 26 min.", "Our DFT code, r²SCAN single point, 30 runs: from 10 s (40 atoms, 10 k-points) to 20 s (40 atoms, 3×3×3 k-mesh) on 16 vCPUs (AMD EPYC), summing to 6.7 min.", "Our DFT code, r²SCAN DFPT permittivity and Born charges with their ground state (8 atoms, 100 k-points, 400-point k-mesh for the field's response in a reduced basis, 864-point k-mesh for the sum of the electric susceptibility): 2.0 min on 4 vCPUs (AMD EPYC).", "phono3py and FourPhonon, phonon Boltzmann transport with three-phonon scattering and randomly sampled four-phonon processes, after a fit of force constants to given forces (8 atoms, 1,125 three-phonon q-points): 1.8 min on 16 vCPUs (AMD EPYC).", "Together these used 4.1 vCPU-hours."]}}